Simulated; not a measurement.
{"formula": "SbO2", "space_group": "Pnna", "property": "surface energy and band edges", "of": {"face": "(1 1 0)", "termination": "O, with O at 0.18 Å and Sb at 0.59 Å beneath it as cut"}, "method": {"name": "r²SCAN on a slab", "program": "dft"}, "notes": ["The cut parts a slightly buckled plane of atoms, and a face that ends in the whole plane can have very different values.", "The slab is bare and stoichiometric. A learned potential (PET-OMat) chose its cut and starting positions, from which r²SCAN relaxed it, with its middle held.", "The values leave out spin–orbit coupling.", "The remaining notes are on the crystal's structure and ground state.", "The gap in r²SCAN is typically 20 to 30% too narrow, by our tests."], "caution": "Some of these results are doubtful; see the notes after them.", "values": {"surface_energy_J_per_m2": null, "ionisation_energy_eV": null, "electron_affinity_eV": null}, "structure": {"cell": {"a": 5.505, "b": 11.863, "c": 4.84}, "sites": [["Sb", "4c", 0.25, 0, 0.2117], ["Sb", "4d", 0.6162, 0.25, 0.25], ["O", "8e", 0.0803, 0.0952, 0.9197], ["O", "8e", 0.139, 0.6906, 0.0029]], "relaxed_in": "r²SCAN", "starting_structure": "a calculated one from the Materials Project", "slab": {"atoms": 120, "thickness_A": 25.0, "surface_cell": {"a": 4.84, "b": 13.08, "gamma": 90.0}}}, "ground_state": {"method": "r²SCAN", "program": "dft", "energy_above_hull_meV_per_atom": 5, "magnetic_order": "none"}, "notes_on_the_results": {"notes": ["More than 3.5 Å below the face, neighbouring atoms move 0.5 Å against each other as the slab relaxes, so it may no longer be a piece of this crystal. So its figures are unreliable, and none is given as a value.", "The cut breaks 12.6 Sb–O (1.95 to 2.23 Å) bonds per nm², besides 3.2 Sb–O (2.72 Å) contacts, for the two new faces together.", "The remaining notes are on the crystal's structure and ground state.", "The crystal lies 5 meV per atom above another structure of this formula, a measured one (COD 9005378) in space group C2/c."], "on_the_method": {"known_error": "None applies, since it gives no value."}}, "run_times": {"this_property": ["The learned potential PET-OMat, first guess at the structure, which DFT may not use (24 atoms): 10 s on 4 vCPUs (Intel Xeon).", "The learned potential PET-OMat, screening and relaxations of candidate slabs, 3 runs (at most 128 atoms): from 2.1 min (1 face) to 9.0 min (12 faces) on 16 vCPUs (AMD EPYC), summing to 15 min.", "r²SCAN relaxation in a fixed cell, 8 runs (cell with vacuum): from 16 s (24 atoms, 12 k-points, 7 steps) to 2.3 min (120 atoms, 8 k-points, 12 steps) on 16 vCPUs, summing to 7.9 min.", "r²SCAN single point, 9 runs (cell with vacuum): from 10 s (24 atoms, 20 k-points) to 73 s (120 atoms, 8 k-points) on 16 vCPUs, summing to 5.3 min.", "r²SCAN single point, 4 runs (24 atoms): from 15 s (60 k-points) to 21 s (48 k-points) on 4 vCPUs (Intel Xeon), summing to 67 s.", "r²SCAN single point with band energies, 4 runs (cell with vacuum): from 36 s (48 atoms, 20 k-points, bands at 38 k-points) to 5.4 min (120 atoms, 8 k-points, bands at 22 k-points) on 16 vCPUs, summing to 11 min.", "r²SCAN single point with band energies, 2 runs (24 atoms, bands at 1 k-point): 10 s (30 k-points) and 13 s (32 k-points) on 4 vCPUs.", "HSE06 single point with band energies (24 atoms, 32 k-points, bands at 1 k-point): 41 s on 16 vCPUs (AMD EPYC).", "HSE06 single point, 2 runs (cell with vacuum): 21 s (24 atoms, 9 k-points) and 1.9 min (72 atoms, 3 k-points) on 16 vCPUs (AMD EPYC).", "Together these used 11 vCPU-hours.", "These runs were for 4 cuts of its faces together."]}}